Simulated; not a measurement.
{"formula": "Zn2P2S6", "space_group": "R-3", "property": "electronic permittivity and Born charges", "method": {"name": "HSE06 perturbation theory, with the ions held, on the structure from r²SCAN+rVV10", "program": "dft", "known_error": "In our tests of HSE06 on 19 crystals without moments, the electronic permittivity was typically 2% from the measured one, and at worst 35% too low."}, "notes": ["The indices and the reflectance, at normal incidence, hold well below the gap and above the vibrations, and the polarisability is by Clausius and Mossotti's relation. A single permittivity is a mean over directions, and the single index and the reflectance follow from the mean electronic permittivity. The principal indices are listed lowest first, and the birefringence is their spread.", "Tensors have x along a and y in the plane of a and b, and a Born tensor is that of the atom at its site's listed position, with a row for each direction of the field.", "The structure's stability wasn't tested in HSE06.", "The remaining notes are on the crystal's structure and ground state.", "The gap in r²SCAN+rVV10 is typically 20 to 30% too narrow, by our tests."], "caution": "Some of these results are doubtful; see the notes after them.", "values": {"electronic_permittivity": 5.74, "refractive_index": 2.4, "principal_refractive_indices": [2.043, 2.553, 2.553], "birefringence": 0.51, "reflectance_below_the_gap": 0.169, "electronic_polarisability_Å3_per_formula_unit": 28.8, "electronic_permittivity_tensor": [[6.52, 0, 0], [0, 6.52, 0], [0, 0, 4.18]], "born_charges_e": [{"site": "Zn", "mean": 2.46, "tensor": [[2.98, 0.01, 0], [-0.01, 2.98, 0], [0, 0, 1.42]]}, {"site": "P", "mean": 2.16, "tensor": [[2.91, 0, 0], [0, 2.91, 0], [0, 0, 0.67]]}, {"site": "S", "mean": -1.54, "tensor": [[-1.74, 0.42, -0.12], [0.42, -2.18, 0.18], [-0.01, 0.02, -0.7]]}]}, "structure": {"cell": {"a": 5.946, "c": 19.301}, "sites": [["Zn", "6c", 0, 0, 0.167], ["P", "6c", 0, 0, 0.4431], ["S", "18f", 0.0009, 0.3315, 0.5827]], "relaxed_in": "r²SCAN+rVV10", "starting_structure": "a calculated one from the Open Quantum Materials Database"}, "ground_state": {"method": "r²SCAN+rVV10", "program": "dft", "energy_above_hull_meV_per_atom": 0, "magnetic_order": "none"}, "notes_on_the_results": {"notes": ["Those differ slightly, which adds to the error of any difference between the runs, and can by itself fail a check.", "The field's k-mesh was a little too coarse. So HSE06's response is corrected by two thirds of the change that r²SCAN shows from that mesh to a converged one, since HSE06's electronic permittivity changed by about that share in our tests. Uncorrected, the mean electronic permittivity is 5.57."]}, "run_times": {"this_property": ["HSE06 single point (10 atoms, 25 k-points): 12 s on 16 vCPUs (Intel Xeon).", "HSE06 DFPT permittivity and Born charges with their ground state (10 atoms, 25 k-points): 4.0 min on 16 vCPUs (AMD EPYC).", "r²SCAN DFPT permittivity and Born charges with their ground state (10 atoms, 25 k-points): 48 s on 4 vCPUs (Intel Xeon).", "r²SCAN DFPT permittivity and Born charges with their ground state (10 atoms, 81 k-points, further k-points of its own for the field's response): 11 s on 16 vCPUs (AMD EPYC).", "Together these used 73 vCPU-minutes."]}}